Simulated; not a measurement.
{"material": "amorphous SiO₂/largely crystalline HfO₂ with an oxide layer of 75% Mo and 25% Ba", "family": "dipole layers between amorphous silica and largely crystalline hafnia", "design": {"dopant": "Mo", "codopant": "Ba", "share": 25}, "added_cations_1e14_per_cm2": {"Ba": 1.81, "Mo": 5.44}, "method": "Learned potentials made this structure. NEP89 quenched the two films, and PET-MAD relaxed them, and then, with every mass set to 25 u, melted the middle of the stack at 5000 K, held it at 3200 K for 4.5 ps, cooled it to 1400 K in 9 ps and then to 100 K, and relaxed it. r²SCAN at 500 eV (PAW, Γ point, dipole correction) then relaxed it for up to 12 steps, towards 0.12 eV/Å. Atoms tagged 0 stayed where the potentials put them, and those tagged 2 moved as one body. The undoped stacks' and crystalline oxides' values were calculated beforehand in the DFT code, with the same PAW files. A threshold shift is the vacuum step of a blank, which is the same stack with a layer of HfO₂, less this stack's.", "check_against_measurements": "This method missed its check: for six elements, differences between mean shifts were 0.32 V off, where 0.25 was allowed and predicting no change gives 0.44. That supports a large change's direction, and not its size. The other quantities are unchecked. No measured shift was compared for Ba. No measured shift was compared for Mo.", "limits": "There is no silicon channel, gate metal or fixed charge, and the layer was put at the interface by hand. The potentials have no explicit long-range electrostatics. PET-MAD's energies favour large dipoles more than r²SCAN's do, so it probably exaggerates differences between layers. The slab's free faces can set its gap. The melt's height is fixed by an assumed volume for each oxide, which the added thickness mostly repeats.", "note": "This is one small glass. Its step scatters from glass to glass by 0.6 to 1.2 V, depending on the layer, so only the mean of many is a prediction. A state's shares are as the DFT code divides it among the atoms, and another division would give other shares.", "zero_of_the_shifts": "The blank only adds HfO₂ to HfO₂, which should shift nothing, yet its vacuum step lies 0.26 ± 0.05 V from that of the stack with no layer, for an unknown cause. So the zero of these shifts is unsure by about that much, and those from the blank were mostly more negative than the measured ones.", "threshold_shift_of_all_cells_V": {"mean": -0.727, "standard_error": 0.089, "cells": 125, "mean_from_the_stack_with_no_layer": -0.458}, "r2SCAN": {"vacuum_step_hafnia_less_silica_eV": -0.947, "slab_gap_eV": 2.175, "highest_filled_state_shares": {"Si": 0.0, "O": 0.95, "Hf": 0.05, "Mo": 0.0, "Ba": 0.0}, "lowest_empty_state_shares": {"Si": 0.0, "O": 0.38, "Hf": 0.03, "Mo": 0.59, "Ba": 0.0}, "threshold_shift_V": -0.97, "largest_force_left_eV_per_angstrom": 0.469, "dopants": {"Ba": {"effective_coordination_number": 5.79, "oxygen_bond_angstrom": 2.762, "share_of_its_oxygens_on_Si": 0.17, "share_of_its_oxygens_on_Hf": 0.42}, "Mo": {"effective_coordination_number": 4.1, "oxygen_bond_angstrom": 1.797, "share_of_its_oxygens_on_Si": 0.12, "share_of_its_oxygens_on_Hf": 0.62}}, "Si_O_Si_bridges": 46, "oxygens_on_one_Si": 4, "O_O_bonds": 0}, "structure_from_the_learned_potentials": {"cell_angstrom": [10.5, 10.5, 30.0], "elements": "Si Si O O Si O Si O O O O O Si O O O Si O O O O Si O O Si O O O O O Si O O O O O O Si O O Si O O O Si O O O O O O Si O Si O O O Si O Si Si O Si Si Si Si Si O Si O Si O O O O Hf O Hf O O Hf O O Hf Hf Hf O Hf Hf O Hf O O O O O O O O Hf Hf O O O Hf Hf O Hf O O O O O Hf O O Hf Hf O O O Hf O O O O O Hf O O O Hf Hf O O O O Hf Hf Hf O O O O Mo O O Mo O O O O O O O O Ba Mo Mo O Mo O O O O O O O Mo Ba O O", "tags": "1110110010101001010011110011100110001110111001110010000001111010000001102221222211111211211112222121222122122211211222111121112111222122112121211111111111111111111111111111", "positions_angstrom": [[10.027, 7.803, 11.208], [10.249, 4.947, 10.921], [9.444, 7.768, 9.714], [8.092, 8.083, 7.515], [0.21, 2.941, 8.853], [8.804, 7.848, 12.268], [3.524, 4.917, 7.54], [3.116, 3.634, 6.596], [0.507, 9.046, 11.524], [4.098, 6.416, 5.048], [4.078, 3.141, 11.141], [0.769, 2.7, 5.619], [0.605, 10.085, 12.874], [2.774, 8.664, 6.018], [2.64, 6.227, 7.181], [7.631, 1.38, 9.464], [5.498, 5.743, 5.68], [0.334, 4.472, 9.468], [1.29, 6.825, 5.092], [4.812, 10.078, 5.612], [4.093, 8.194, 9.896], [4.523, 4.484, 10.335], [0.364, 6.393, 11.37], [3.663, 0.426, 10.476], [6.309, 0.128, 5.806], [5.06, 5.32, 7.187], [8.069, 10.19, 11.435], [4.269, 5.87, 11.148], [3.504, 4.554, 9.09], [6.863, 2.955, 7.25], [2.055, 2.389, 6.575], [5.146, 2.005, 9.027], [5.081, 8.02, 12.307], [10.346, 6.828, 7.434], [1.585, 2.335, 8.133], [8.13, 5.674, 8.528], [0.708, 1.145, 12.362], [6.939, 0.381, 10.562], [5.938, 1.301, 11.463], [6.619, 6.899, 5.624], [10.248, 2.304, 11.821], [10.188, 2.111, 10.174], [6.553, 6.892, 10.321], [3.594, 10.123, 8.047], [2.75, 7.057, 5.787], [8.601, 5.064, 10.935], [6.132, 4.404, 9.989], [5.933, 9.865, 9.746], [6.418, 1.572, 5.047], [9.166, 7.465, 5.192], [8.882, 2.365, 12.792], [3.431, 10.082, 6.441], [10.021, 4.987, 5.682], [7.791, 7.989, 5.907], [2.642, 0.963, 6.077], [6.151, 4.342, 5.073], [6.517, 0.387, 7.391], [5.068, 7.293, 10.875], [1.798, 9.566, 13.726], [4.299, 9.769, 9.484], [4.641, 1.729, 10.579], [9.66, 3.036, 7.602], [7.344, 5.49, 9.961], [9.029, 7.041, 8.354], [10.364, 6.546, 5.822], [6.956, 3.012, 5.616], [6.589, 1.735, 8.277], [8.534, 3.008, 5.22], [9.867, 3.431, 6.028], [0.262, 3.851, 12.003], [8.33, 9.326, 12.799], [7.341, 9.453, 5.354], [6.071, 7.341, 24.947], [8.463, 9.09, 22.939], [3.264, 0.34, 24.894], [3.008, 2.151, 20.773], [5.742, 2.09, 23.136], [9.88, 0.336, 23.425], [6.07, 0.341, 24.947], [3.214, 9.091, 22.937], [8.368, 5.625, 20.819], [2.875, 0.594, 18.946], [9.686, 5.541, 19.14], [0.613, 0.083, 18.789], [7.612, 1.308, 17.763], [7.215, 9.09, 24.524], [1.565, 6.097, 19.872], [8.59, 2.189, 20.706], [4.629, 7.34, 23.42], [1.064, 1.975, 19.9], [5.679, 7.15, 19.704], [9.144, 3.117, 18.801], [8.031, 9.792, 16.781], [5.742, 5.59, 23.135], [3.213, 2.091, 22.938], [0.822, 0.337, 24.95], [3.213, 5.593, 22.938], [4.49, 3.78, 21.273], [8.512, 3.841, 24.899], [8.504, 4.632, 17.575], [1.967, 5.587, 24.525], [6.071, 3.841, 24.949], [0.492, 9.089, 23.137], [4.473, 0.621, 21.107], [7.216, 5.589, 24.525], [1.966, 2.088, 24.525], [0.288, 9.109, 20.144], [7.216, 2.089, 24.525], [0.821, 3.838, 24.953], [3.262, 3.84, 24.893], [7.099, 5.485, 19.044], [4.406, 7.145, 21.274], [8.463, 2.091, 22.941], [0.607, 4.062, 19.64], [0.316, 6.44, 14.643], [3.263, 7.34, 24.896], [9.879, 7.338, 23.425], [4.63, 3.841, 23.421], [3.745, 2.255, 16.363], [9.77, 3.875, 21.256], [2.002, 3.902, 21.088], [3.222, 5.543, 20.84], [0.491, 5.588, 23.138], [6.845, 1.797, 19.699], [10.24, 4.23, 16.511], [9.681, 7.217, 21.298], [0.49, 2.088, 23.14], [5.864, 3.741, 19.57], [6.242, 7.859, 17.828], [5.718, 0.429, 17.907], [0.823, 7.338, 24.95], [1.968, 9.087, 24.524], [9.879, 3.838, 23.426], [4.584, 5.478, 19.272], [8.512, 7.34, 24.9], [8.512, 0.339, 24.898], [1.371, 6.515, 17.282], [8.749, 8.991, 20.799], [4.63, 0.342, 23.422], [0.267, 7.456, 18.858], [5.741, 9.091, 23.134], [9.298, 0.396, 21.368], [8.463, 5.592, 22.94], [7.176, 7.264, 20.982], [2.669, 2.127, 17.696], [7.976, 4.338, 15.211], [6.797, 3.353, 17.569], [0.948, 5.471, 15.924], [9.59, 9.998, 13.546], [2.446, 4.854, 15.217], [0.658, 8.996, 17.668], [1.983, 3.784, 18.039], [7.253, 3.869, 21.034], [4.587, 7.186, 14.845], [4.121, 2.646, 19.101], [6.983, 9.171, 13.637], [2.422, 7.295, 13.222], [7.914, 2.786, 14.381], [6.069, 7.461, 13.946], [1.202, 1.316, 17.113], [7.849, 8.08, 17.12], [4.339, 8.846, 19.27], [6.66, 9.64, 20.166], [7.17, 7.453, 15.461], [9.018, 6.645, 16.96], [6.251, 2.653, 14.028], [9.116, 0.58, 18.839], [8.703, 8.178, 18.876], [5.166, 10.356, 19.541], [4.968, 4.479, 15.654], [8.23, 1.701, 15.75], [6.476, 5.918, 13.336]]}, "structure_after_r2SCAN": {"cell_angstrom": [10.5, 10.5, 30.0], "elements": "Si Si O O Si O Si O O O O O Si O O O Si O O O O Si O O Si O O O O O Si O O O O O O Si O O Si O O O Si O O O O O O Si O Si O O O Si O Si Si O Si Si Si Si Si O Si O Si O O O O Hf O Hf O O Hf O O Hf Hf Hf O Hf Hf O Hf O O O O O O O O Hf Hf O O O Hf Hf O Hf O O O O O Hf O O Hf Hf O O O Hf O O O O O Hf O O O Hf Hf O O O O Hf Hf Hf O O O O Mo O O Mo O O O O O O O O Ba Mo Mo O Mo O O O O O O O Mo Ba O O", "tags": "1110110010101001010011110011100110001110111001110010000001111010000001102221222211111211211112222121222122122211211222111121112111222122112121211111111111111111111111111111", "positions_angstrom": [[10.2, 7.721, 11.158], [10.289, 4.891, 10.905], [9.523, 7.756, 9.696], [8.092, 8.083, 7.515], [0.222, 2.924, 8.818], [8.972, 7.748, 12.224], [3.524, 4.917, 7.54], [3.116, 3.634, 6.596], [0.651, 8.984, 11.473], [4.098, 6.416, 5.048], [4.089, 3.12, 11.138], [0.769, 2.7, 5.619], [0.711, 10.046, 12.764], [2.774, 8.664, 6.018], [2.64, 6.227, 7.181], [7.628, 1.343, 9.467], [5.498, 5.743, 5.68], [0.355, 4.428, 9.444], [1.29, 6.825, 5.092], [4.812, 10.078, 5.612], [4.112, 8.203, 10.053], [4.537, 4.462, 10.333], [0.469, 6.302, 11.315], [3.654, 0.416, 10.478], [6.309, 0.128, 5.806], [5.06, 5.32, 7.187], [7.971, 10.03, 11.424], [4.271, 5.816, 11.175], [3.516, 4.54, 9.085], [6.863, 2.955, 7.25], [2.055, 2.389, 6.575], [5.15, 2.0, 9.025], [5.22, 7.794, 12.501], [10.346, 6.828, 7.434], [1.585, 2.335, 8.133], [8.13, 5.674, 8.528], [0.875, 1.079, 12.221], [6.921, 0.332, 10.546], [5.938, 1.264, 11.45], [6.619, 6.899, 5.624], [10.365, 2.188, 11.679], [10.226, 2.003, 10.067], [6.554, 6.876, 10.352], [3.594, 10.123, 8.047], [2.75, 7.057, 5.787], [8.645, 5.037, 10.909], [6.147, 4.388, 9.975], [5.911, 9.854, 9.705], [6.418, 1.572, 5.047], [9.166, 7.465, 5.192], [8.981, 2.098, 12.586], [3.431, 10.082, 6.441], [10.021, 4.987, 5.682], [7.791, 7.989, 5.907], [2.642, 0.963, 6.077], [6.151, 4.342, 5.073], [6.517, 0.387, 7.391], [5.072, 7.233, 10.984], [1.82, 9.655, 13.778], [4.28, 9.742, 9.504], [4.64, 1.712, 10.574], [9.66, 3.036, 7.602], [7.358, 5.479, 9.978], [9.029, 7.041, 8.354], [10.364, 6.546, 5.822], [6.956, 3.012, 5.616], [6.589, 1.735, 8.277], [8.534, 3.008, 5.22], [9.867, 3.431, 6.028], [0.29, 3.737, 11.932], [8.423, 9.189, 12.741], [7.341, 9.453, 5.354], [7.127, 6.02, 24.493], [9.519, 7.769, 22.486], [4.319, -0.981, 24.441], [3.99, 0.836, 20.344], [6.798, 0.77, 22.682], [10.936, -0.984, 22.972], [7.126, -0.98, 24.494], [4.27, 7.771, 22.484], [9.422, 4.325, 20.393], [3.886, -0.726, 18.558], [10.699, 4.285, 18.619], [1.597, -1.195, 18.331], [8.571, 0.086, 17.41], [8.271, 7.769, 24.071], [2.605, 4.834, 19.384], [9.635, 0.874, 20.269], [5.685, 6.02, 22.967], [2.06, 0.705, 19.401], [6.775, 5.942, 19.304], [10.064, 1.864, 18.323], [8.964, 8.676, 16.48], [6.798, 4.269, 22.681], [4.269, 0.771, 22.484], [1.877, -0.984, 24.497], [4.269, 4.273, 22.485], [5.49, 2.487, 20.846], [9.567, 2.521, 24.446], [9.364, 3.397, 17.164], [3.023, 4.267, 24.072], [7.126, 2.521, 24.495], [1.548, 7.768, 22.684], [5.464, -0.723, 20.652], [8.272, 4.269, 24.072], [3.022, 0.767, 24.072], [1.328, 7.821, 19.659], [8.272, 0.769, 24.072], [1.877, 2.518, 24.5], [4.318, 2.519, 24.44], [8.1, 4.245, 18.708], [5.481, 5.845, 20.82], [9.519, 0.771, 22.487], [1.626, 2.796, 19.139], [1.232, 5.428, 14.21], [4.319, 6.02, 24.443], [10.935, 6.017, 22.972], [5.686, 2.521, 22.968], [4.744, 1.011, 15.957], [10.828, 2.582, 20.781], [3.034, 2.624, 20.551], [4.256, 4.267, 20.372], [1.547, 4.268, 22.685], [7.856, 0.474, 19.356], [10.938, 3.064, 15.863], [10.748, 5.918, 20.811], [1.546, 0.768, 22.687], [6.874, 2.451, 19.236], [7.244, 6.428, 17.305], [6.616, -0.81, 17.506], [1.879, 6.017, 24.496], [3.024, 7.766, 24.071], [10.935, 2.517, 22.973], [5.601, 4.218, 18.787], [9.568, 6.02, 24.446], [9.568, -0.982, 24.444], [2.343, 5.187, 16.774], [9.745, 7.673, 20.346], [5.686, -0.979, 22.969], [1.274, 6.178, 18.405], [6.797, 7.77, 22.681], [10.327, -0.937, 20.921], [9.519, 4.272, 22.487], [8.249, 5.982, 20.618], [3.676, 0.838, 17.268], [8.309, 3.601, 15.179], [7.621, 2.114, 17.325], [1.746, 4.257, 15.375], [9.669, 9.989, 13.377], [3.165, 3.502, 14.69], [1.664, 7.707, 17.14], [2.923, 2.502, 17.501], [8.309, 2.577, 20.638], [5.337, 6.668, 15.064], [5.054, 1.399, 18.68], [7.231, 8.84, 13.755], [2.882, 7.565, 14.15], [8.349, 2.034, 14.337], [6.539, 7.0, 13.847], [2.278, -0.069, 16.653], [8.804, 6.893, 16.604], [5.238, 7.479, 18.717], [7.543, 8.194, 19.645], [8.097, 6.688, 14.889], [9.922, 5.474, 16.427], [6.705, 1.659, 14.221], [10.14, -0.623, 18.453], [9.692, 6.924, 18.424], [6.035, 8.996, 19.052], [5.426, 3.725, 16.009], [9.106, 0.95, 15.556], [6.695, 5.582, 12.932]]}, "run_times": ["melt and quench of 2 cells with the learned potential PET-MAD, 64 runs (172 atoms): 2,215 to 5,011 s each on 4 vCPUs (AMD EPYC, Intel Xeon).", "r²SCAN relaxation, 128 runs (172 atoms): 112 to 2,247 s each on 16 vCPUs (AMD EPYC, Intel Xeon).", "HSE06 single point, 4 runs (172 atoms): 556 to 752 s each on 16 vCPUs (AMD EPYC, Intel Xeon)."]}